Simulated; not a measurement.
{"formula": "Cs2Y2NpS6", "space_group": "C2/m", "property": "band gap", "method": {"name": "HSE06, without phonons or spin–orbit coupling", "program": "dft", "known_error": "We have no test on such magnets, and in our tests on four magnetic dioxides of actinides HSE06 missed the measured gap by 0.3 eV on average."}, "notes": ["Whether the gap is direct is judged in the zone of the magnetic cell, which is twice as large as the crystal's primitive cell and folds its bands.", "Spin–orbit coupling, which is left out, splits a partly filled f shell, and may change this gap markedly.", "The remaining notes are on the crystal's structure and ground state.", "A partly filled 5f shell has several states in r²SCAN, and a calculation can end in one that is up to 0.1 eV per atom above the lowest, with another gap and another ranking of the magnetic orders.", "The ground state's moments on neptunium are the spins alone, without the orbital moments that spin–orbit coupling brings. The real moments on neptunium, and their order, may be quite different, or they may vanish.", "r²SCAN puts the filled 5f levels of neptunium too high and the empty ones too low, so the real gap may be much wider than r²SCAN's.", "r²SCAN+rVV10 can choose the wrong magnetic order, or give one to a crystal that really has none."], "caution": "The crystal's structure or ground state is in some doubt; see the notes after the results.", "structure": {"cell": {"a": 6.95, "b": 12.032, "c": 8.5, "beta": 106.15}, "sites": [["Cs", "4g", 0, 0.1685, 0], ["Y", "4h", 0, 0.3336, 0.5], ["Np", "2c", 0, 0, 0.5], ["S", "4i", 0.2671, 0, 0.3215], ["S", "8j", 0.2246, 0.1645, 0.6787]], "relaxed_in": "r²SCAN+rVV10", "starting_structure": "a calculated one from the Alexandria database"}, "values": {"band_gap_eV": 3.04, "gap_type": "direct", "least_direct_gap_eV": 3.04, "band_gap_with_spin_orbit_eV": null}, "ground_state": {"method": "r²SCAN+rVV10", "program": "dft", "energy_above_hull_meV_per_atom": 0, "band_gap_eV": 1.52, "band_gap_with_spin_orbit_eV": 1.35, "magnetic_order": "antiferromagnetic", "kind_of_order_is_decided_in_this_method": false}, "notes_on_the_results": {"notes": ["HSE06 with spin–orbit coupling isn't set up here for magnets. The change that the coupling makes in r²SCAN+rVV10 would leave a gap of 2.86 eV, but what it does to this partly filled shell there needn't hold in HSE06.", "The remaining notes are on the crystal's structure and ground state.", "The magnetic order is undecided, since the orders that were compared may have ended in different structures or states."]}, "run_times": {"this_property": ["HSE06 single point with band energies, 2 runs (22 atoms, 12 k-points, bands at 8 k-points, spin-polarised): 12 to 14 min each on 32 vCPUs (Intel Xeon).", "PBEsol+U single point, 2 runs (22 atoms, 6 k-points, spin-polarised): 21 s to 7.0 min each on 4 vCPUs (Intel Xeon).", "PBEsol+U search for the lowest filling of the orbitals (22 atoms, 6 k-points, spin-polarised, light settings): 3.4 min on 4 vCPUs (Intel Xeon).", "Together these used 14 vCPU-hours."]}}